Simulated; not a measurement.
{"formula": "YCl3", "space_group": "C2/m", "property": "band gap", "method": {"name": "HSE06, without phonons or spin–orbit coupling, but for the values that name the coupling", "program": "dft", "known_error": "In our tests on ten ionic halides to which it gave 4 to 6 eV, HSE06 was 1.1 to 2.6 eV narrower than the measured band gap."}, "notes": ["Coordinates of k are in the reciprocal axes of the conventional cell.", "The remaining notes are on the crystal's structure and ground state.", "A real form can lie above another if it is made at high pressure or temperature. DFT can also misrank two forms, as r²SCAN puts rutile above anatase, and hcp Co above bcc."], "values": {"band_gap_eV": 5.91, "gap_type": "indirect", "valence_top_at": "Γ", "conduction_bottom_at": "zone-boundary point k = (0, 1, 0)", "least_direct_gap_eV": 6.03, "least_direct_gap_at": "zone-boundary point k = (0, 1, 0)", "band_gap_with_spin_orbit_eV": 5.9}, "structure": {"cell": {"a": 6.855, "b": 11.826, "c": 6.332, "beta": 110.98}, "sites": [["Y", "4g", 0, 0.1663, 0], ["Cl", "4i", 0.22, 0, 0.2527], ["Cl", "8j", 0.2408, 0.178, 0.755]], "relaxed_in": "r²SCAN+rVV10", "starting_structure": "a measured one from the Crystallography Open Database"}, "ground_state": {"method": "r²SCAN+rVV10", "program": "dft", "energy_above_hull_meV_per_atom": 29, "band_gap_eV": 5.02, "magnetic_order": "none"}, "notes_on_the_results": {"notes": ["The gap with spin–orbit coupling is HSE06's, less the 0.01 eV that the coupling takes from the gap in r²SCAN on this structure.", "The remaining notes are on the crystal's structure and ground state.", "The crystal lies 29 meV per atom above another structure of this formula, one from our own calculations in space group Cmcm."]}, "run_times": {"this_property": ["HSE06 single point with band energies (8 atoms, 3×3×3 k-mesh, bands at 7 k-points): 16 s on 16 vCPUs (AMD EPYC).", "r²SCAN single point, 2 runs (8 atoms): 6 s (36 k-points) and 11 s (180 k-points) on 4 vCPUs (AMD EPYC).", "r²SCAN single point with band energies, 2 runs (8 atoms, 36 k-points): 7 s (bands at 10 k-points) and 17 s (bands at 97 k-points) on 4 vCPUs (AMD EPYC).", "r²SCAN+SOC single point with band energies (8 atoms, 36 k-points, with a search for the band edges over many further k-points): 8 s on 16 vCPUs (AMD EPYC).", "Together these used 9.1 vCPU-minutes.", "Of these, the runs added for a study of the band edges with spin–orbit coupling (methods run: r²SCAN, r²SCAN+SOC) used 4.9 vCPU-minutes.", "A calculation may also rest on runs that weren't added for it."]}}